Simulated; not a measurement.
{"formula": "RbTlPb2I6", "space_group": "R3", "property": "electric field gradients and quadrupole couplings", "method": {"name": "r²SCAN+rVV10", "program": "dft", "known_error": "In our tests on 74 crystals, 83 quadrupole couplings of various elements lay typically 10% from the measured ones, and within 25% four times in five, though small ones can be far off."}, "notes": ["The gradients are for atoms at rest. Vzz is the tensor's principal value of largest size. A coupling is the size of eQVzz/h, for the isotope's tabulated quadrupole moment Q (Stone, IAEA, INDC(NDS)-0833, 2021). A site's number counts its element's sites in the structure's order.", "Spin–orbit coupling is left out, which can move the gradients at and beside Tl, Pb and I. In our tests it moved some heavy elements' by next to nothing, and Bi's in Bi₂Se₃ by over half.", "We haven't compared a gradient at Tl, Pb1 and Pb2 with measurement, so the known error doesn't cover it.", "The remaining notes are on the crystal's structure and ground state.", "Without spin–orbit coupling, the gap in r²SCAN+rVV10 of a halide of Tl or Pb is typically about 10% too narrow.", "With spin–orbit coupling a gap in r²SCAN+rVV10 is usually too narrow, so it needn't be nearer the real one than the gap without."], "structure": {"cell": {"a": 8.639, "c": 21.403}, "sites": [["Rb", "3a", 0, 0, 0], ["Tl", "3a", 0, 0, 0.4876], ["Pb", "3a", 0, 0, 0.2796], ["Pb", "3a", 0, 0, 0.7838], ["I", "9b", 0.0102, 0.3923, 0.538], ["I", "9b", 0.0128, 0.6024, 0.0389]], "relaxed_in": "r²SCAN+rVV10", "starting_structure": "a calculated one from the Alexandria database"}, "values": {"sites": {"Rb": {"Vzz_1e21_V_per_m2": 1.98, "asymmetry": 0.0, "isotope": "87Rb", "quadrupole_coupling_size_MHz": 6.38, "highest_NQR_line_MHz": 3.19}, "Tl": {"Vzz_1e21_V_per_m2": 3.05, "asymmetry": 0.0}, "Pb1": {"Vzz_1e21_V_per_m2": 1.67, "asymmetry": 0.0}, "Pb2": {"Vzz_1e21_V_per_m2": 2.05, "asymmetry": 0.0}, "I1": {"Vzz_1e21_V_per_m2": 27.4, "asymmetry": 0.4, "Vzz_axis": "at 16° to its shortest bond (to Pb)", "isotope": "127I", "quadrupole_coupling_size_MHz": 455, "highest_NQR_line_MHz": 132}, "I2": {"Vzz_1e21_V_per_m2": 28.1, "asymmetry": 0.14, "Vzz_axis": "at 15° to its shortest bond (to Pb)", "isotope": "127I", "quadrupole_coupling_size_MHz": 467, "highest_NQR_line_MHz": 140}}}, "ground_state": {"method": "r²SCAN+rVV10", "program": "dft", "energy_above_hull_meV_per_atom": 52, "magnetic_order": "none"}, "notes_on_the_results": {"notes": ["By Löwdin's projections, I1's p orbital along the axis of Vzz holds 1.63 electrons, and the two across it 1.87 each on average; I2's p orbital along the axis of Vzz holds 1.63 electrons, and the two across it 1.87 each on average. These counts move charge from anions to cations, so they compare only between sites with like neighbours, and to about 0.03 electron. In our tests such counts followed large changes of a gradient, but not always those of about 10%."]}, "run_times": {"this_property": ["r²SCAN+rVV10 single point with electric field gradients (10 atoms, 98 k-points): 37 s on 4 vCPUs (Intel Xeon).", "r²SCAN+rVV10 single point (10 atoms, 98 k-points): 49 s on 4 vCPUs (Intel Xeon).", "Together these used 5.7 vCPU-minutes."]}}